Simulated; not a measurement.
{"formula": "Na", "space_group": "Im-3m", "property": "surface energy and work function", "of": {"face": "(2 1 1)", "termination": "half a plane of Na, with Na at 1.72 Å beneath it as cut"}, "method": {"name": "r²SCAN on a slab", "program": "dft", "known_error": "In our r²SCAN tests, work functions were 0.2 eV too low on average and up to 0.7 (37 faces of 16 crystals), and five elements' mean surface energies within 21% of measurement; compounds' are untested."}, "notes": ["The surface stress is rough: in our test on one face of a metal, it went from 0.8 to 1.9 N/m with the mesh and the thickness.", "The cut leaves half of one plane on each side, and a face that ends in a whole plane can have very different values. The measurements needn't be of this ending.", "The cut breaks 18.3 Na–Na (3.66 Å) bonds per nm², for the two new faces together.", "The slab is bare and stoichiometric. A learned potential (PET-OMat) chose its cut and starting positions, from which r²SCAN relaxed it. A reconstruction may have been missed, and no other thickness was tried."], "caution": "Some of these results are doubtful; see the notes after them.", "structure": {"cell": {"a": 4.224}, "sites": [["Na", "2a", 0, 0, 0]], "relaxed_in": "r²SCAN", "starting_structure": "a measured one from the Crystallography Open Database", "slab": {"atoms": 18, "thickness_A": 15.5, "surface_cell": {"a": 3.66, "b": 11.95, "gamma": 90.0}}}, "values": {"surface_energy_J_per_m2": 0.26, "work_function_eV": 2.74, "tensile_surface_stress_averaged_over_directions_N_per_m": 0.0, "outer_atoms_move_out_from_slab_middle_A": {"Na": -0.3}}, "measured": ["The measured work function is 2.75 eV, on a polycrystal (quoted by Sheekhoon et al., arXiv:2602.15426, 2026).", "The measured mean surface energy is 0.234 J/m², estimated from the liquid's surface energy at the melting point (quoted by Seymour et al., ChemSusChem, 2023).", "A measured value depends on the face, and on how clean and flat the surface was.", "Measured on Na (Im-3m): mean surface energy 0.28 J/m².", "Measured on Na (bcc, Im-3m): mean surface energy 0.273 J/m² (polycrystal, ultrasonic measurement).", "Measured on Na (bcc, Im-3m): work function 2.75 eV."], "ground_state": {"method": "r²SCAN", "program": "dft", "energy_above_hull_meV_per_atom": 0, "magnetic_order": "none"}, "notes_on_the_results": {"notes": ["The atoms of so soft a crystal can stay where the learned potential left them, with forces under the limit, so the outer atoms' moves are unsure.", "Another cut of this face gives 0.26 J/m²."]}, "run_times": {"this_property": ["The learned potential PET-OMat, first guess at the structure, which DFT may not use (1 atom): 8 s on 4 vCPUs (AMD EPYC).", "The learned potential PET-OMat, screening and relaxations of candidate slabs, 3 runs (at most 112 atoms): from 21 s (1 face) to 44 s (7 faces) on 16 vCPUs (AMD EPYC), summing to 87 s.", "r²SCAN relaxation in a fixed cell, 2 runs (cell with vacuum, 2 steps): 11 s (5 atoms, 100 k-points) and 16 s (7 atoms, 81 k-points) on 4 vCPUs (AMD EPYC).", "r²SCAN relaxation in a fixed cell, 3 runs (cell with vacuum): from 11 s (14 atoms, 45 k-points, 2 steps) to 41 s (18 atoms, 40 k-points, 5 steps) on 16 vCPUs (AMD EPYC), summing to 63 s.", "r²SCAN single point, 6 runs: from 14 s (1 atom, 4,950 k-points) to 49 s (1 atom, 5,700 k-points) on 4 vCPUs (AMD EPYC), summing to 2.8 min.", "r²SCAN single point, 4 runs: from 12 s (9 atoms, 150 k-points, cell with vacuum) to 27 s (18 atoms, 75 k-points, cell with vacuum) on 16 vCPUs (AMD EPYC), summing to 76 s.", "Together these used 74 vCPU-minutes.", "These runs were for 5 cuts of its faces together."]}}